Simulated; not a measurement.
{"what": "The least recoil energy that knocks Cl off a surface, as in sputtering and in the ion step of plasma atomic layer etching", "surface": "bare Ge(100), with buckled dimers (p(2×2)), then modified (added Cl: 4 in the cell, or 3.1 per nm²)", "kick": "It's given to the Cl atom, along the outward normal.", "series": "Other records change the material, its ending, the modifier, its coverage, the kicked atoms or the angle.", "method": "Born–Oppenheimer molecular dynamics in plane-wave PAW DFT, with r²SCAN in VASP, a cutoff of 400 eV and no dipole correction. It has a shifted 2×2 mesh, Gaussian smearing of 0.08 eV, whose free energy it follows, and the PAW files Cl, Ge and H.", "search": "The kicked atoms are given one common velocity, and the rest start still, at 0 K. Velocity Verlet moves them on VASP's forces, with no thermostat and a time step that keeps each move under about 0.1 Å. As bonds stretch, the electrons are solved again from spin-polarised starts, and a lower state is taken. A trial near the threshold then goes back to about where that state became the lower. The energy that it still gains is added to the outward motion of the kicked atoms and their ligands. A trial ends once the leading atom has turned back, or has come clear, with whatever it carries, by 2.5 Å more than the covalent radii's sum and at least 4 Å, or by 0.8 Å less once it's over the whole slab and pulled by under 0.2 eV/Å. One that does neither in 1.6 ps or 700 steps, or that nears the slab's next image, counts as not leaving. One that is clear counts as leaving if it has energy to spare. That is its kinetic energy along the normal, less the binding that remains and the numerical drift of the total energy, of which a hot molecule, or one with atoms that weren't kicked, is charged only its rise's share. The binding comes from the slab and the fragment calculated apart, each neutral and as it stands. Kicks are tried until one that takes it off and one that doesn't lie within 6%. That assumes that a stronger kick never does less, which can fail where the atom runs into others or can take them with it. Where that seemed likely, a weaker kick was tried too.", "limits": "This is one site and one direction, and counts only the first flight. What leaves is taken to be neutral, and the electrons stay in their lowest state that was found. Their total spin is free to change, which a real flight may be too quick for, and would then cost more. There are no vibrations, which would spread the threshold, and no spin–orbit coupling, which would lower it for a heavy open-shell atom. It isn't the ion energy at which sputtering begins, since an ion passes on only part of its energy, and that has to be turned outwards.", "check_against_measurements": "Three thresholds in r²SCAN were checked against electron-beam damage. A threshold's largest part is the energy to free an atom, which was checked by 24 elements' cohesive energies, without zero-point or spin–orbit terms. In r²SCAN those are a mean of 0.36 eV (6%) off, and the differences between elements 0.51 eV (25%), of which 94% have the right sign. The three thresholds meet the marks that were set beforehand, but those differences miss theirs, of 20%, so a comparison between elemental solids is rough. Its bonds to other elements weren't checked.", "slab": "Cl₄Ge₅₆H₁₆, over 128 Å². The slab was cut from the bulk crystal, with 7 atomic layers and an H-capped back. The lowest 2 layers and their H are held. Of the surface before its modification: The p(2×2) buckling stands in for the real face's closely related c(4×2). The modified layer is the lowest, in r²SCAN+rVV10 in our DFT code, of those that learned potentials proposed after 5,509 trial structures. A plasma leaves a layer that is less ordered, and often thicker. Its lattice is r²SCAN+rVV10's, from our DFT code. Its free atoms were relaxed in r²SCAN in VASP, to a largest force of 0.03 eV/Å.", "threshold_in_r²SCAN": {"eV": 3.95, "between_eV": [3.83, 4.041], "found": "where the spare energy vanishes, by interpolation", "the_Cl_leaves_just_above_it_as": "Cl", "ratio_to_the_frozen_removal_energy": 1.11}, "the_kicked_atoms": {"about": "In r²SCAN, before the kick. Bonds are judged by distance, up to 1.25 times the covalent radii's sum, but none is counted between a compound's cations, and only one for an H on a non-metal. Bader's charges scatter by about 0.1 e between like atoms, and divide a bond between the host's own atoms unreliably.", "kicked_mass_Da": 35.5, "depth_of_the_Cl_under_the_highest_atom_Å": 0.0, "bonds_to_the_rest_Å": {"Cl–Ge": [2.17]}, "Bader_charges_e": {"the_kicked_Cl": -0.52, "mean_of_the_atoms_that_hold_it": {"Ge": 0.47}}, "the_slab's_gap_on_these_k_points_eV": 0.79}, "frozen_removal_energy": {"about": "The energy to take the kicked atoms far away with every atom frozen, theirs and the slab's, as single points on the r²SCAN structure. The slab and the free atoms are each neutral, and each the lowest that a few starting spins led to. The other methods start from r²SCAN's electronic states, and only rVV10 has long-range dispersion. Nothing relaxes, so it's more than a desorption energy.", "eV": {"r²SCAN": 3.57, "r²SCAN+rVV10": 3.67, "PBEsol": 3.82, "RPBE": 3.33, "HSE06": 3.58}, "the_methods": "agree that it costs energy", "spread_eV": 0.49, "spread_%_of_r²SCAN's": 13.7, "moments_in_r²SCAN_μB": {"free Cl": 1, "the slab that is left": 1.0}}, "trials_in_r²SCAN": [{"kick_eV": 3.83, "outcome": "Cl comes clear, but would fall back", "after_fs": 124, "steps_calculated": 36, "highest_rise_Å": 2.73, "kinetic_energy_along_the_normal_eV": 0.21, "binding_that_remains_eV": 0.36, "spare_eV": -0.16, "gained_by_changes_of_spin_state_eV": 0.03, "drift_of_the_total_energy_%_of_the_kick": 0.2}, {"kick_eV": 4.041, "outcome": "Cl leaves", "after_fs": 101, "steps_calculated": 34, "highest_rise_Å": 2.7, "kinetic_energy_along_the_normal_eV": 0.48, "binding_that_remains_eV": 0.36, "spare_eV": 0.12, "gained_by_changes_of_spin_state_eV": 0.01, "drift_of_the_total_energy_%_of_the_kick": 0.3}, {"kick_eV": 5.304, "outcome": "Cl leaves", "after_fs": 67, "steps_calculated": 30, "highest_rise_Å": 2.65, "kinetic_energy_along_the_normal_eV": 1.88, "binding_that_remains_eV": 0.35, "spare_eV": 1.51, "gained_by_changes_of_spin_state_eV": 0.03, "drift_of_the_total_energy_%_of_the_kick": 0.3}], "the_slowest_flight_that_left": {"about": "In r²SCAN, after the kick of 4.041 eV. The rise, the kinetic energy and the pull are along the normal, for the centre of mass of the kicked atoms with any ligands that hung on them, less any that have broken away. Their moment is that within the PAW spheres, which hold only part of it.", "columns": ["fs", "rise_Å", "kinetic_energy_eV", "the_cell's_potential_energy_eV", "pull_back_eV_per_Å", "moment_μB"], "rows": [[13.14, 0.58, 3.05, 0.97, 2.3, 0.0], [25.0, 1.02, 2.1, 1.83, 1.96, 0.0], [42.73, 1.55, 1.22, 2.61, 1.38, 0.0], [65.66, 2.06, 0.73, 3.09, 0.65, 0.41], [92.35, 2.55, 0.52, 3.33, 0.26, 0.45]], "hardest_pull_eV_per_Å": 2.3, "at_a_rise_of_Å": 0.58, "as_Cl_comes_clear": {"angle_from_the_normal_deg": 18, "kinetic_energy_of_its_sideways_motion_eV": 0.05, "kinetic_energy_of_the_slab_eV": 0.16, "largest_move_of_an_atom_of_the_slab_Å": 0.44}}, "least_energy_of_a_particle_that_could_give_the_kick": {"about": "By the kinematics of one elastic head-on collision, from the r²SCAN threshold. They hold only for one direct hit from behind the atom, as by an electron that has crossed a thin foil, and aren't thresholds for a plasma's ions.", "an_ion_eV": {"He": 10.8, "Ne": 4.27, "Ar": 3.96, "Kr": 4.73, "Xe": 5.9}, "an_electron_keV": 60.3}, "tests_of_the_method": {"The frozen removal energy in r²SCAN on a Γ-centred 3×3 mesh": {"eV": 3.57, "difference_eV": 0.0, "difference_%": 0.0}}, "structure": {"about": "In Å, with atoms counted from 0.", "cell": [[11.313, 0.0, 0.0], [0.0, 11.313, 0.0], [0.0, 0.0, 25.3]], "symbols": ["Ge", "Ge", "Ge", "Ge", "Ge", "Ge", "Ge", "Ge", "Ge", "Ge", "Ge", "Ge", "Ge", "Ge", "Ge", "Ge", "H", "H", "H", "H", "H", "H", "H", "H", "H", "H", "H", "H", "H", "H", "H", "H", "Ge", "Ge", "Ge", "Ge", "Ge", "Ge", "Ge", "Ge", "Ge", "Ge", "Ge", "Ge", "Ge", "Ge", "Ge", "Ge", "Ge", "Ge", "Ge", "Ge", "Ge", "Ge", "Ge", "Ge", "Ge", "Ge", "Ge", "Ge", "Ge", "Ge", "Ge", "Ge", "Ge", "Ge", "Ge", "Ge", "Ge", "Ge", "Ge", "Ge", "Cl", "Cl", "Cl", "Cl"], "positions": [[8.485, 5.657, 2.938], [0.0, 8.485, 2.938], [8.485, 0.0, 2.938], [0.0, 2.828, 2.938], [2.828, 5.657, 2.938], [5.657, 8.485, 2.938], [2.828, 0.0, 2.938], [5.657, 2.828, 2.938], [9.899, 4.243, 4.352], [1.414, 7.071, 4.352], [9.899, 9.899, 4.352], [1.414, 1.414, 4.352], [4.243, 4.243, 4.352], [7.071, 7.071, 4.352], [4.243, 9.899, 4.352], [7.071, 1.414, 4.352], [7.63, 4.815, 2.007], [9.34, 6.498, 2.007], [0.842, 9.34, 2.007], [10.472, 7.63, 2.007], [7.648, 10.459, 2.0], [9.322, 0.855, 2.0], [10.459, 1.992, 2.0], [0.855, 3.665, 2.0], [1.992, 4.802, 2.0], [3.665, 6.511, 2.0], [4.802, 7.648, 2.0], [6.511, 9.322, 2.0], [1.974, 10.472, 2.007], [3.683, 0.842, 2.007], [4.815, 1.974, 2.007], [6.498, 3.683, 2.007], [-0.03, 5.682, 5.759], [11.344, -0.025, 5.759], [1.404, 4.245, 7.088], [1.433, 9.898, 7.245], [2.855, 5.631, 8.458], [2.844, -0.015, 8.716], [4.262, 4.408, 10.054], [4.41, 9.951, 10.096], [5.24, 6.032, 11.723], [6.074, -0.377, 11.723], [2.822, -2.817, 5.761], [14.158, -8.503, 5.76], [4.259, -4.258, 7.091], [4.237, 1.435, 7.265], [5.659, -2.83, 8.497], [5.656, -8.485, 8.745], [6.907, -4.297, 10.099], [7.049, 1.248, 10.052], [7.698, -2.135, 10.896], [8.938, -9.003, 11.208], [-5.694, 0.037, 5.762], [5.694, -5.694, 5.761], [-4.259, -1.399, 7.091], [-4.238, 4.221, 7.265], [-2.855, 0.026, 8.458], [-2.844, -5.641, 8.713], [-1.484, -1.362, 10.0], [-1.354, 4.188, 10.006], [-0.567, 0.552, 11.239], [0.562, -6.204, 11.235], [-2.845, 2.846, 5.76], [8.492, -2.84, 5.76], [-1.404, 1.411, 7.088], [-1.433, 7.074, 7.244], [0.001, 2.827, 8.468], [0.0, -2.827, 8.674], [1.354, 1.469, 10.012], [1.484, 7.021, 9.999], [2.371, 3.352, 11.212], [3.616, -3.522, 10.895], [8.433, -8.477, 13.257], [2.865, 2.842, 13.268], [11.237, -11.349, 13.274], [0.06, 5.7, 13.266]], "held_atoms": [0, 1, 2, 3, 4, 5, 6, 7, 8, 9, 10, 11, 12, 13, 14, 15, 16, 17, 18, 19, 20, 21, 22, 23, 24, 25, 26, 27, 28, 29, 30, 31], "kicked_atoms": [74], "direction_of_the_kick": [0, 0, 1], "moves_of_over_0.2_Å_by_the_end_of_the_trial_at_4.041_eV": {"Ge 60": [0.06, -0.07, 0.43], "Cl 74": [-0.28, 0.29, 2.7]}}, "run_times": ["r²SCAN relaxation in VASP (76 atoms): 292 s on 32 vCPUs (Intel Xeon).", "single point in VASP (r²SCAN), 7 runs (75 to 76 atoms): 92 to 857 s each on 32 vCPUs (AMD EPYC, Intel Xeon).", "single points of a free atom or molecule in VASP, in several spin states (r²SCAN) (1 atoms): 31 s on 16 vCPUs (AMD EPYC).", "a leg of a r²SCAN trajectory in VASP, 3 runs (76 atoms): 3,624 to 5,320 s each on 32 vCPUs (AMD EPYC, Intel Xeon).", "single points in VASP (r²SCAN, r²SCAN+rVV10, PBEsol, RPBE), 2 runs (75 to 76 atoms): 139 to 311 s each on 32 vCPUs (AMD EPYC, Intel Xeon).", "single points of a free atom or molecule in VASP, in several spin states (r²SCAN, r²SCAN+rVV10, PBEsol, RPBE) (1 atoms): 41 s on 16 vCPUs (AMD EPYC).", "r²SCAN single point in VASP, with Bader's charges by critic2 (76 atoms): 94 s on 32 vCPUs (Intel Xeon).", "single points in VASP (r²SCAN, HSE06), 2 runs (75 to 76 atoms): 903 to 1,570 s each on 32 vCPUs (AMD EPYC, Intel Xeon).", "single points of a free atom or molecule in VASP, in several spin states (r²SCAN, HSE06) (1 atoms): 42 s on 16 vCPUs (Intel Xeon)."]}